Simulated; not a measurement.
{"formula": "C16H14Cl2O3", "space_group": "P2_1", "property": "spin–orbit splittings at the band edges", "method": {"name": "r²SCAN with spin–orbit coupling", "program": "dft", "known_error": "In our tests on 11 semiconductors with no atom heavier than tellurium, r²SCAN's split-off energies were typically 5% under the measured ones (in Carrier and Wei, arXiv:cond-mat/0403409), while its gaps are usually too narrow, and its spin splittings have had only one test against measurement (Sakano et al., arXiv:1205.3005)."}, "notes": ["The bands, and so the gap, were made self-consistent with spin–orbit coupling, with no atom moved.", "Coordinates of k are in the reciprocal axes of the conventional cell.", "The remaining notes are on the crystal's structure and ground state.", "In a crystal of molecules, the gap in r²SCAN+rVV10 was typically 35 to 45% narrower than by G₀W₀ in our tests."], "values": {"r²SCAN_gap_without_the_coupling_eV": 2.64, "r²SCAN_gap_with_the_coupling_eV": 2.64, "valence_top_at": "zone-boundary point k = (0, 0, 0.5)", "conduction_bottom_at": "zone-boundary point k = (0, 0, 0.5)", "valence_spin_splitting_meV": 0, "valence_spin_splitting_coefficient_α_eV_Å": "under 0.05", "conduction_spin_splitting_meV": 0, "conduction_spin_splitting_coefficient_α_eV_Å": "under 0.05"}, "structure": {"cell": {"a": 3.89, "b": 13.122, "c": 13.139, "beta": 91.09}, "sites": [["C", "2a", -0.0078, 0, 0.3125], ["C", "2a", 0.0284, 0.5667, 0.4071], ["C", "2a", 0.0327, 0.4747, 0.2476], ["C", "2a", 0.0415, 0.9967, 0.4173], ["C", "2a", 0.0833, 0.5733, 0.5191], ["C", "2a", 0.112, 0.479, 0.3524], ["C", "2a", 0.1197, 0.1496, 0.6463], ["C", "2a", 0.1297, 0.0525, 0.8067], ["C", "2a", 0.1903, 0.581, 0.7292], ["C", "2a", 0.2083, 0.0407, 0.918], ["C", "2a", 0.2108, 0.1422, 0.7515], ["C", "2a", 0.2593, 0.6549, 0.5644], ["C", "2a", 0.2911, 0.3905, 0.4014], ["C", "2a", 0.3156, 0.6587, 0.669], ["C", "2a", 0.3338, 0.8095, 0.0646], ["C", "2a", 0.3972, 0.2294, 0.7954], ["H", "2a", 0.0959, 0.9406, 0.2649], ["H", "2a", 0.0875, 0.9725, 0.9475], ["H", "2a", 0.1205, 0.1061, 0.9613], ["H", "2a", 0.1298, 0.3222, 0.4009], ["H", "2a", 0.1062, 0.8298, 0.1074], ["H", "2a", 0.1811, 0.9328, 0.4497], ["H", "2a", 0.2938, 0.2829, 0.6429], ["H", "2a", 0.2662, 0.7883, 0.9869], ["H", "2a", 0.3636, 0.7144, 0.5173], ["H", "2a", 0.3645, 0.4069, 0.4796], ["H", "2a", 0.4621, 0.72, 0.7036], ["H", "2a", 0.4851, 0.0348, 0.9321], ["H", "2a", 0.5206, 0.3718, 0.3587], ["H", "2a", 0.5106, 0.874, 0.0663], ["O", "2a", 0.1778, 0.2348, 0.5939], ["O", "2a", 0.4593, 0.3083, 0.7475], ["O", "2a", 0.5023, 0.2207, 0.892], ["Cl", "2a", 0.1452, 0.3619, 0.1848], ["Cl", "2a", 0.2742, 0.5845, 0.8598]], "relaxed_in": "r²SCAN+rVV10", "starting_structure": "a measured one from the Crystallography Open Database"}, "ground_state": {"method": "r²SCAN+rVV10", "program": "dft", "energy_above_hull_meV_per_atom": 199, "magnetic_order": "none"}, "notes_on_the_results": {"notes": ["Without the coupling, neither edge is a threefold level that lies clear of the other bands, so no split-off energy is given.", "Spins at the valence edge: the band's two branches lie within 1 meV of each other. Near the zone-boundary point k = (0, 0, 0.5) they have no splitting that is linear in k, or one with a coefficient under 0.05 eV Å.", "Spins at the conduction edge: the band's two branches lie within 1 meV of each other. Near the zone-boundary point k = (0, 0, 0.5) they have no splitting that is linear in k, or one with a coefficient under 0.05 eV Å.", "The remaining notes are on the crystal's structure and ground state.", "Its volume ends 8% smaller than in the measured structure from which it began. The calculation leaves out thermal and zero-point expansion."]}, "run_times": {"this_property": ["r²SCAN single point, 2 runs (70 atoms): 8 s (20 k-points) and 56 s (56 k-points) on 16 vCPUs.", "r²SCAN single point with band energies, 2 runs (70 atoms, 20 k-points): 18 s (bands at 29 k-points) and 63 s (bands at 68 k-points) on 16 vCPUs.", "r²SCAN+SOC single point with band energies (70 atoms, 20 k-points, with a search for the band edges over many further k-points): 2.8 min on 16 vCPUs (AMD EPYC).", "Together these used 84 vCPU-minutes."]}}